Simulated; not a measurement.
{"step": "Mo(CH2CHCH2)Cp(CO)2* → MoCp(CO)2* + CH2CHCH2*", "covered_by": "CO*, 11 in the cell, or 6.6 a nm²", "abbreviations": {"Cp": "cyclopentadienyl, C5H5"}, "face": "Mo(321)", "about": "Part of a network of reactions for the thermal atomic layer deposition of Mo on itself. The slab was cut from the crystal at rev-vdW-DF2's lattice (a = 3.149 Å), and is 8.2 Å thick, with its lowest 45% of atoms held. It has narrow (110) terraces, between close-packed steps. In rev-vdW-DF2's tests of this slab with Cl, CO and an adatom, a finer k-mesh than the energies' moved an energy of adsorption by up to 0.02 eV (0.9%), a wider cell (where the site was the same) by 0.010 eV (0.5%), and more held layers by 0.007 eV (0.4%), where the percentages are of those energies' mean size.", "method": "Plane-wave PAW DFT in our DFT code. rev-vdW-DF2 made the structures and vibrations, from starts that learned potentials proposed, and r²SCAN+rVV10, optB88-vdW and RPBE are single points on those structures. optB88-vdW is close kin to rev-vdW-DF2, so their agreement shows little. RPBE has no dispersion, so it binds large fragments too weakly, to the slab and to each other. A star marks what is adsorbed. Energies are electronic, with no zero-point energy unless they say so. PET-MAD ran with D3 dispersion. The slab is Mo99, with its lowest 45 atoms held, in a cell of 1.67 nm² by 25 Å, with a dipole correction. Its k-mesh is 2×2 shifted for structures and 2×2 shifted for energies, which are extrapolated from a Gaussian smearing of 0.2 eV. Each energy had a search for lower electronic states. rev-vdW-DF2's also tested for a magnet, and the other methods have spin only where it found one. In a bond or a structure the slab's atoms are marked (s) and the layer's (l), and z is from the slab's highest atom under the layer alone. Atoms count as bonded within 1.22 times the sum of their covalent radii plus 0.1 Å, and hollows of different stacking aren't told apart. Wavenumbers are with the slab held still, so by the reduced mass the stretch of a bond to one of its atoms is too low, by up to about half where that atom is much the lighter. The layer is held still too, so the stretch of a heavy atom's bond to one of its light atoms can be several times too low. The layer's copies are spectators, and whatever the equation names is added to them. Every structure has that same count, which stay whole on the slab but are arranged anew, and its energy is taken against the layer alone, as its own search arranged it, which needn't be the lowest way. What is added can squeeze the spectators into the rest of a small cell, which can cost more than on a wide face at this coverage. Only a metal atom that is added, bare or in a complex, may bond to spectators, and not if one of its ligands is their like. Any other bond to one counts as another species, and so as another step. Whether such a layer would form, or last at a process's temperature, isn't tested here. Each reactant and product is at its lowest found, in a cell of its own with the whole layer. But Mo(CH2CHCH2)Cp(CO)2* was sought by landing the free molecule, so a lower form may lie behind a barrier. A path may pass through such a form, and the values still count from the given one.", "the_layer_alone_in_rev-vdW-DF2": {"copies_by_their_bonds": {"C to 4 Mo; O to 1 Mo": 5, "C to 3 Mo; O to 2 Mo": 4, "C to 2 Mo; O to 1 Mo": 1, "C to 3 Mo; O to 1 Mo": 1}}, "search": "The learned potential PET-MAD began 32 scans, tried tops in 96 further arrangements of the spectators, and refined the lowest. A further search put DFT's top on the clean face among the spectators. Another search began from a low pose of Mo(CH2CHCH2)Cp(CO)2* that DFT had relaxed. DFT tried only the lowest few paths, and a lower one may exist. Moves between sites, of the spectators too, are taken to be faster than the step.", "known_errors": ["Against 15 barriers of small molecules on Ru, Rh, Ir and NiAl, derived from measurements (three are those of functionals that match molecular beams, one of them RPBE), the mean absolute error was 0.41 eV (46% of the mean size) in rev-vdW-DF2, 0.50 (55%) in r²SCAN+rVV10, 0.35 (39%) in optB88-vdW and 0.16 (18%) in RPBE. On average rev-vdW-DF2 put the 7 from the gas 0.56 eV (77%) too low, the 5 splittings on the surface 0.29 eV (31%) too low and the 3 recombinations 0.28 eV (22%) too high. In rev-vdW-DF2, 29 differences between them of over 0.2 eV (0.87 on average) were 58% off, and 86% had the right sign. So rev-vdW-DF2 missed our pass mark (0.2 eV and 25%, with differences under 50% off and 85% right in sign). RPBE met it. Trends between faces are barely tested. No measured case had a halogen, a precursor or a large ligand, or was on Mo or a silicide.", "In all 26 whole reactions that were checked against tabulated enthalpies (of metal halides, carbonyls and RuO₄), all four methods put the way from the gaseous precursor to the film too far uphill, by a mean 1.6 to 1.9 eV a molecule (47% to 57% of the mean size). Their spread doesn't show this error, and how it's shared among the steps is unknown.", "That check is of clean faces. Among spectators only two values were checked, water's binding among O on Ru and CO's barrier to burning among O on Rh (with 0.44 of a layer, against the measured 0.5), and the mean absolute error was 0.18 eV (20% of the mean size) in rev-vdW-DF2, 0.33 (37%) in r²SCAN+rVV10, 0.18 (21%) in optB88-vdW and 0.27 (30%) in RPBE. These are too few for a pass.", "A lower arrangement may exist. A fragment that is no step's reactant has seldom had such a start.", "Of 161 random states and tops on covered faces, a search twice as long from another seed found one lower by over 0.1 eV for 29 (18%), by 1.12 eV at most, and only a higher one for 25. It found one for 1 of the 2 that had none.", "In 14 random cases with no spin in the narrower cells, VASP's r²SCAN+rVV10 gave the saddles' heights over their two ends within 0.008 eV of this program's on average (1.0% of their mean size), and 0.04 eV at worst."], "outcome": "The top is a saddle that was converged on DFT's forces, with a negative curvature along its mode. DFT relaxations from its two sides gave the structures before and after it. Those could stop at 0.05 eV/Å, so either may be a shelf and no true minimum. The saddle's mode hardly changes the reacting Mo–C distance, so it's mainly another motion, such as a turn, a slide or an approach to the slab.", "top_above_the_reactants_eV": {"covered": {"rev-vdW-DF2": 0.66, "r²SCAN+rVV10": 0.48, "optB88-vdW": 0.61, "RPBE": 0.52, "range": "0.18 eV, 32% of their mean size (0.18 eV without RPBE)"}, "clean": {"rev-vdW-DF2": 0.64, "r²SCAN+rVV10": 0.64, "optB88-vdW": 0.6, "RPBE": 0.71}}, "top_above_the_free_molecule_eV": {"covered": {"rev-vdW-DF2": -3.07, "r²SCAN+rVV10": -3.3, "optB88-vdW": -2.92, "RPBE": -0.02, "range": "3.28 eV, 141% of their mean size (0.38 eV without RPBE)", "signs": "too near zero to tell"}, "clean": {"rev-vdW-DF2": -5.05, "r²SCAN+rVV10": -5.72, "optB88-vdW": -4.58, "RPBE": -1.65}}, "rise_of_the_top_from_the_clean_face_eV": {"rev-vdW-DF2": 1.97, "r²SCAN+rVV10": 2.41, "optB88-vdW": 1.65, "RPBE": 1.63, "range": "0.78 eV, 41% of their mean size (0.76 eV without RPBE)", "signs": "agree"}, "rates": {"about": "By transition-state theory, at kT/h over the highest in free energy of the top and the two sides, with no tunnelling, diffusion or count of equivalent paths. Where two fragments meet, a constant is per site, and is to be multiplied by both coverages. The adsorbate's atoms vibrate harmonically on a rigid slab, with imaginary modes and those under 50 cm⁻¹ raised to that, which understates the entropy of what is loosely bound. They leave out the layer's own vibrations and the entropy of its arrangements. The products apart have no energy here, so no rise to them is counted.", "°C": [200, 300, 400], "forward": {"rev-vdW-DF2_zero_point_change_to_the_top_eV": 0.1, "rev-vdW-DF2_prefactor_over_the_top_at_300_°C_per_s": "2.3e+13", "log10_rate_constant_per_s": {"rev-vdW-DF2": [5.2, 6.7, 7.7], "r²SCAN+rVV10": [7.1, 8.2, 9.0], "optB88-vdW": [5.7, 7.0, 8.0], "RPBE": [6.7, 7.9, 8.7], "range": [1.9, 1.5, 1.3], "range_without_RPBE": [1.9, 1.5, 1.3]}}, "from_the_gas": {"about": "Of an ideal gas that is trapped at every collision, and then either leaves or takes this step, on 15 sites a nm². It assumes a free way to where the path begins, which may be a ready hole in the layer, so the real chance may be orders of magnitude lower.", "collisions_per_site_and_s_at_10_Pa": [5000.0, 4600.0, 4200.0], "log10_chance_per_collision_if_the_way_in_is_free": {"rev-vdW-DF2": [0.0, 0.0, 0.0], "r²SCAN+rVV10": [0.0, 0.0, 0.0], "optB88-vdW": [0.0, 0.0, 0.0], "RPBE": [-7.2, -7.4, -7.4], "range": [7.2, 7.4, 7.4], "range_without_RPBE": [0.0, 0.0, 0.0]}}}, "in_rev-vdW-DF2": {"apart": {"Mo(CH2CHCH2)Cp(CO)2*": "Mo to 6 Mo; C to 3 Mo (×3); H to 1 Mo (×3); C to 1 Mo (×5); C to 2 Mo (×2); O to 1 Mo (×2)"}, "along_the_path": {"before": {"eV_against_the_top_on_the_structures_mesh": -0.08, "parting_Mo1–C5_Å": 2.5, "bonded": "Mo to 3 Mo; C to 2 Mo (×2); C to 1 Mo; C to 3 Mo (×2); O to 2 Mo (×2)"}, "top": {"eV_against_the_top_on_the_structures_mesh": 0.0, "parting_Mo1–C5_Å": 2.6, "bonded": "Mo to 3 Mo; C to 2 Mo (×2); C to 1 Mo; C to 3 Mo (×2); O to 2 Mo; O to 1 Mo"}, "after": {"eV_against_the_top_on_the_structures_mesh": -0.25, "parting_Mo1–C5_Å": 3.23, "bonded": "Mo to 3 Mo; C to 2 Mo (×2); C to 1 Mo; C to 3 Mo (×2); O to 2 Mo; O to 1 Mo"}}, "at_the_top": {"bonds_to_the_slab_Å": {"Mo1–Mo(s)": [2.91, 3.09, 3.21], "C2–Mo(s)": [2.33, 2.39], "C5–Mo(s)": [2.21], "C7–Mo(s)": [2.33, 2.48], "C20–Mo(s)": [2.13, 2.41, 2.62], "O21–Mo(s)": [2.21, 2.24], "C22–Mo(s)": [2.14, 2.26, 2.56], "O23–Mo(s)": [2.07]}, "own_bonds_Å": {"Mo1–C5": 2.6, "C2–C5": 1.46, "Mo1–H6": 2.15, "C5–C7": 1.47, "Mo1–C10": 2.33, "Mo1–C12": 2.34, "C10–C12": 1.43, "Mo1–C14": 2.35, "C12–C14": 1.42, "Mo1–C16": 2.32, "C14–C16": 1.43, "Mo1–C18": 2.33, "C10–C18": 1.42, "C16–C18": 1.43, "Mo1–C20": 1.98, "C20–O21": 1.32, "Mo1–C22": 2.04, "C22–O23": 1.31}, "bader_charge_e": -2.09, "bader_charges_e": {"Mo1": 1.21, "C2": -0.34, "C5": -0.3, "C7": -0.33, "C10": -0.12, "C12": -0.13, "C14": -0.1, "C16": -0.12, "C18": -0.09, "C20": -0.1, "O21": -1.11, "C22": -0.1, "O23": -1.07}, "work_function_eV": {"the_layer_alone": 5.54, "with_it": 4.83}, "wavenumbers_cm-1": "37i 55 74 109 131 150 155 164 183 198 216 295 324 333 342 356 375 382 396 405 416 459 465 522 527 584 589 615 645 671 788 814 821 824 842 864 911 917 934 935 940 982 994 1009 1051 1055 1092 1114 1154 1191 1204 1247 1270 1354 1357 1359 1368 1412 1422 2421 2840 2888 3001 3002 3139 3141 3151 3153 3161", "to_the_nearest_spectators_Å": ["O23–O(l) 2.73", "H8–O(l) 2.83", "H9–O(l) 2.86"], "structure_Å": "Mo1 0.00 0.00 1.69; C2 1.06 -3.19 1.55; H3 1.38 -3.77 2.43; H4 -0.05 -3.13 1.47; C5 1.72 -1.91 1.32; H6 1.25 -1.27 0.50; C7 3.17 -1.78 1.54; H8 3.56 -2.28 2.44; H9 3.54 -0.74 1.44; C10 1.13 0.03 3.73; H11 2.20 -0.18 3.78; C12 0.08 -0.93 3.84; H13 0.20 -2.00 3.99; C14 -1.16 -0.25 3.72; H15 -2.15 -0.69 3.74; C16 -0.87 1.14 3.51; H17 -1.61 1.93 3.37; C18 0.54 1.31 3.54; H19 1.08 2.25 3.43; C20 1.04 1.44 0.82; O21 2.03 2.28 1.11; C22 -1.92 0.12 1.02; O23 -2.97 0.63 1.60; Mo(s) 0.64 0.59 -1.09; Mo(s) -1.70 -0.75 -0.92; Mo(s) -1.50 2.07 -0.04; Mo(s) 2.62 -3.28 -0.17; Mo(s) 0.43 -4.76 -0.15; Mo(s) 4.89 -1.96 -0.23; Mo(s) 2.95 1.96 -0.90; Mo(s) 0.90 3.60 -0.25; Mo(s) -4.07 0.87 -0.14; O(l) -5.15 2.20 1.11; O(l) 5.98 -3.71 2.11; O(l) 5.96 0.75 1.08"}}, "notes": ["On the clean face, the reactants are still whole on both sides of the saddle, so it only changes how they're bound.", "The two faces' tops are bound in unlike ways, so their difference includes a change of path."], "doubts": ["The barrier to getting through the layer from the gas has no estimate here, and may be what limits this step.", "Some of these results are doubtful; see the notes after them."], "notes_on_the_results": {"doubts": ["Mo(CH2CHCH2)Cp(CO)2* has a ring that lies on the surface, and holds its Mo by only one carbon, so it's well on the way to splitting.", "Mo(CH2CHCH2)Cp(CO)2* on the clean face has a ring that lies on the slab, and holds its Mo by only one carbon, so it's well on the way to splitting.", "In rev-vdW-DF2 1 of 5 starts of Mo(CH2CHCH2)Cp(CO)2* on the clean face didn't stay as they were. The lowest of those became MoCp(CO)2* + CH2CHCH2*, 0.60 eV above the given state, which may be short-lived."]}, "run_times": ["a search for a fragment's layers with the learned potential PET-MAD (161 atoms): 7,889 s on 16 vCPUs (Intel Xeon).", "anneals by molecular dynamics, and relaxations with a learned potential, and not DFT (121 atoms): 131 s on one shared H100.", "relaxations with a learned potential, and not DFT (121 atoms): 2 s on one shared H100.", "rev-vdW-DF2 relaxation of a slab in our DFT code, 4 runs (121 atoms): 196 to 628 s each on 16 vCPUs (AMD EPYC, Intel Xeon).", "rev-vdW-DF2 single point on a slab in our DFT code, with a search for lower electronic states, 3 runs (121 to 144 atoms): 66 to 1,084 s each on 16 vCPUs (AMD EPYC, Intel Xeon).", "a search for a fragment's poses with the learned potential PET-MAD (122 atoms): 4,320 s on 16 vCPUs (Intel Xeon).", "a search for a step's saddles with the learned potential PET-MAD, 4 runs (122 to 144 atoms): 1,960 to 4,577 s each on 16 vCPUs (AMD EPYC, Intel Xeon).", "a search for a fragment's poses among spectators with the learned potential PET-MAD (144 atoms): 1,419 s on 16 vCPUs (AMD EPYC).", "rev-vdW-DF2 search for a saddle and its ends in our DFT code, with the learned potential PET-MAD choosing the steps, 2 runs (144 atoms): 1,536 to 3,242 s each on 16 vCPUs (AMD EPYC, Intel Xeon).", "r²SCAN+rVV10 single point on a slab in our DFT code, with a search for lower electronic states, 2 runs (121 to 144 atoms): 270 to 273 s each on 16 vCPUs (AMD EPYC).", "optB88-vdW single point on a slab in our DFT code, with a search for lower electronic states, 2 runs (121 to 144 atoms): 76 to 208 s each on 16 vCPUs (AMD EPYC, Intel Xeon).", "RPBE single point on a slab in our DFT code, with a search for lower electronic states, 2 runs (121 to 144 atoms): 57 to 117 s each on 16 vCPUs (AMD EPYC, Intel Xeon).", "rev-vdW-DF2 force constants of an adsorbate by finite differences in our DFT code, 4 runs (144 atoms): 1,311 to 1,791 s each on 16 vCPUs (AMD EPYC, Intel Xeon)."]}